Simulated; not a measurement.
{"formula": "Sr2Ni17", "space_group": "R-3m", "property": "plasma frequency and Fermi velocity", "method": {"name": "r²SCAN", "program": "The DFT code and BoltzTraP2 26.3.1", "known_error": "In our tests on 28 metals, its plasma frequencies missed the measured ones by 13% in the median and were mostly too high, most of all in the magnets Fe and FeSn, at 1.7 and 2.6 times the measured."}, "notes": ["BoltzTraP2 interpolated the bands from 5253 irreducible k-points. The sums over the Fermi surface are at 300 K, without spin–orbit coupling. The plasma frequency is Drude's, unscreened. All electrons are taken to have one mean free path λ, which isn't calculated. Correlations that make electrons heavier are left out.", "These are the figures of the magnetic order that is given, and can change much with that order.", "The remaining notes are on the crystal's structure and ground state.", "r²SCAN can give a metal moments that are too large, or that the real one lacks, and can choose the wrong order."], "structure": {"cell": {"a": 8.374, "c": 12.057}, "sites": [["Sr", "6c", 0, 0, 0.3443], ["Ni", "6c", 0, 0, 0.0965], ["Ni", "9d", 0.5, 0, 0.5], ["Ni", "18f", 0.2838, 0, 0], ["Ni", "18h", 0.1626, 0.8374, 0.1769]], "relaxed_in": "r²SCAN", "starting_structure": "a calculated one from the Alexandria database"}, "values": {"plasma_frequency_eV": 3.4, "rms_fermi_velocity_1e5_m_per_s": 2.45, "resistivity_times_mean_free_path_1e-16_ohm_m2": 13.8, "lowest_plasma_frequency_eV": 3.28, "highest_plasma_frequency_eV": 3.64, "resistivity_times_mean_free_path_along_best_axis_1e-16_ohm_m2": 11.4, "resistivity_times_mean_free_path_along_worst_axis_1e-16_ohm_m2": 15.5, "spin_polarisation_of_current_percent": 44}, "ground_state": {"method": "r²SCAN", "program": "dft", "energy_above_hull_meV_per_atom": 42, "magnetic_order": "ferromagnetic"}, "notes_on_the_results": {"notes": ["The plasma frequency is 3.28 eV in the ab plane and 3.64 along c, with a root mean square of 3.40.", "The resistivity times λ is 15.5 × 10⁻¹⁶ Ω m² in the ab plane and 11.4 along c, with a harmonic mean of 13.8.", "The mean plasma frequency is 2.89 eV for the majority spin and 1.80 eV for the minority spin, which add in squares. In these sums the two spins have 0.14 and 0.80 states per eV and atom, with root-mean-square velocities of 5.36 and 1.41 × 10⁵ m/s. With one relaxation time, the current's spin polarisation is 44%, in favour of the majority spin."]}, "run_times": {"this_property": ["r²SCAN single point with band energies, 50 runs (19 atoms, 400 k-points, spin-polarised): from 49 s (bands at 50 k-points) to 2.8 min (bands at 160 k-points) on 16 vCPUs, summing to 86 min.", "BoltzTraP2, band interpolation and Boltzmann transport, 5 runs (19 atoms): from 6 s (28 bands, 50 irreducible k-points) to 40 s (29 bands, 2,128 irreducible k-points) on 4 vCPUs, summing to 79 s.", "BoltzTraP2, band interpolation and Boltzmann transport (19 atoms, 29 bands, 5,253 irreducible k-points): 1.7 min on 32 vCPUs (AMD EPYC).", "Together these used 24 vCPU-hours."]}}